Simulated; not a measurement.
{"formula": "VPd6Sb", "space_group": "P4/mmm", "property": "magnetocrystalline anisotropy and orbital moments", "method": {"name": "r²SCAN with spin–orbit coupling, in the projected form, by second variation, summed by tetrahedra", "program": "dft", "known_error": "On 20 ferromagnetic metals in our tests, given their measured structures and orders, it had the measured easy direction for 16 and the anisotropy constant within a factor of two for 10, but another order can reverse its sign. r²SCAN has no unique form for spins that can tilt. On 60 random magnets with small cells, in the DFT code but with smearing, older PAW data and coarser k-meshes, the spin–orbit part in its multicollinear form, which we trust less, differed from the projected form's by a median of 21%, and had the other sign for 6. In the projected form, second variation came within 10% of self-consistent runs for 56 of the 58 of those that had both."}, "notes": ["In the calculated order, spins are opposed in all of the V–V pairs at 3.95 Å and in none at 5.59 Å. The real crystal's pattern can be another.", "The anisotropy is for 0 K, and includes the dipolar energy. We haven't tested the orbital moments against measurements.", "The remaining notes are on the crystal's structure and ground state.", "r²SCAN can give a metal moments that are too large, or that the real one lacks, and can choose the wrong order."], "values": {"anisotropy_constant_MJ_per_m3": 0.52, "anisotropy_energy_meV_per_magnetic_atom": 0.4, "easy_axis": "c", "direction_is_clear_of_the_k_point_error": true, "orbital_moments_μB": {"spins along c": {"V": 0.002, "Sb": 0.002}, "spins along a": {"V": 0.015, "Sb": 0.0}}}, "structure": {"cell": {"a": 3.954, "c": 7.893}, "sites": [["V", "1a", 0, 0, 0], ["Pd", "1c", 0.5, 0.5, 0], ["Pd", "1d", 0.5, 0.5, 0.5], ["Pd", "4i", 0, 0.5, 0.24], ["Sb", "1b", 0, 0, 0.5]], "relaxed_in": "r²SCAN", "starting_structure": "a calculated one from the Alexandria database"}, "ground_state": {"method": "r²SCAN", "program": "dft", "energy_above_hull_meV_per_atom": 27, "magnetic_order": "antiferromagnetic"}, "notes_on_the_results": {"notes": ["Spin–orbit coupling is added to the collinear state by second variation. In r²SCAN the spin moments within atomic spheres are V ±1.88 μB.", "The easy axis is c. Spins at right angles to it, along a, cost 0.397 meV per magnetic atom more, so K = 0.52 MJ/m³, to within about 0.02 from the k-points and how they are summed.", "In meV per magnetic atom, the energy along a less that along c is made of +0.385 from spin–orbit coupling in second variation with smearing, +0.005 from removing the smearing and +0.007 from the dipolar fields between the atoms (without a sample's shape). Half the change in each element's spin–orbit energy is V +0.019, Pd +0.154, Sb +0.218. That splits what two elements cause together equally between them, and would add up to the first part if second order were exact.", "Orbital moments are means over a site's atoms, projected on orthogonalised (Löwdin) atomic orbitals, in second variation, and positive where parallel to the atom's spin.", "The dipolar part is summed over the spin density of the run without spin–orbit coupling. It leaves out each atom's field on itself, taking an atom to be all the points that lie nearest to it.", "In its projected form, r²SCAN sees the spin density only along the direction that is being tested, so a tilt of the spins away from that direction has no exchange field.", "The finest k-mesh has 1,960 points. The directions' energies are summed on it by tetrahedra, which have no smearing but converge more slowly with the k-mesh. The density, the spin and orbital moments and the elements' shares have a Gaussian smearing of 0.1 eV. The PAW data and the cutoff, of 429 eV, are the defaults of the DFT code."]}, "run_times": {"this_property": ["r²SCAN single point (16 atoms, 245 k-points, spin-polarised): 44 s on 8 vCPUs (Intel Xeon).", "NumPy and SciPy, dipolar sum over the spin density: 10 s on 8 vCPUs (Intel Xeon).", "r²SCAN single point with force-theorem magnetic anisotropy, continued from the converged state (16 atoms, 245 k-points, 1,960-point k-mesh for the non-self-consistent bands, spin-polarised): 10 min on 8 vCPUs (Intel Xeon).", "Together these used 91 vCPU-minutes."]}}